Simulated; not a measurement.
{"formula": "Ba3TiTa2O9", "space_group": "P-1", "property": "a calculation that gave no result", "of": {"calculation": "small strains"}, "method": {"name": "small strains, for the crystal as relaxed in r²SCAN+U (U = 1.4 eV on Ti)", "program": "The DFT code for the ground state"}, "notes": ["The remaining notes are on the crystal's structure and ground state.", "r²SCAN+U can choose the wrong magnetic order, or give one to a crystal that really has none.", "A U can give moments to a compound with one d electron that really has none, as it does the metal SrVO₃, and VO₂, whose ions really pair.", "With a U, an order of the d orbitals can distort a crystal far more than it really does."], "caution": "The crystal's structure or ground state is in some doubt; see the notes after the results.", "structure": {"cell": {"a": 5.787, "b": 5.792, "c": 7.114, "alpha": 90.23, "beta": 90.3, "gamma": 119.65}, "sites": [["Ba", "1a", 0, 0, 0], ["Ba", "2i", 0.3349, 0.671, 0.3369], ["Ti", "1b", 0, 0, 0.5], ["Ta", "2i", 0.3327, 0.6654, 0.8265], ["O", "1c", 0, 0.5, 0], ["O", "1d", 0.5, 0, 0], ["O", "1e", 0.5, 0.5, 0], ["O", "2i", 0.1701, 0.3418, 0.6755], ["O", "2i", 0.17, 0.8271, 0.6744], ["O", "2i", 0.3465, 0.174, 0.3243]], "relaxed_in": "r²SCAN+U (U = 1.4 eV on Ti)", "starting_structure": "a calculated one from the Open Quantum Materials Database"}, "ground_state": {"method": "r²SCAN+U", "program": "dft", "energy_above_hull_meV_per_atom": 3, "magnetic_order": "antiferromagnetic"}, "notes_on_the_results": {"notes": ["A strained cell's electrons did not reach self-consistency.", "The remaining notes are on the crystal's structure and ground state.", "The crystal's structure is within 0.1 Å of space group P-3m1.", "The crystal's relaxation began in space group P-3m1 with 15 atoms in the primitive cell, and didn't keep that symmetry.", "Against the structure on which the magnetic orders were first compared, the lowest one's relaxation strains the crystal by up to 1.0% and shifts atoms by up to 0.06 Å.", "The crystal comes out as a metal with its U, which suits insulators: a U favours moments, and an order of charges or orbitals that would open a gap can be missed."]}, "run_times": {"this_calculation": ["r²SCAN+U relaxation in a fixed cell for the elastic constants (30 atoms, 200 k-points, spin-polarised, 6 steps): 11 min on 16 vCPUs (AMD EPYC).", "r²SCAN+U relaxation in a fixed cell for the elastic constants, with its SCF unconverged, 4 runs (30 atoms, 200 k-points, spin-polarised, 1 step): 9.7 to 17 min each on 16 vCPUs (AMD EPYC), summing to 50 min.", "Together these used 16 vCPU-hours."]}}